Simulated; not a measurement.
{"formula": "Ag2BeSnTe4", "space_group": "I-42m", "property": "dielectric response", "method": {"name": "r²SCAN perturbation theory for the field, and r²SCAN+rVV10 finite displacements for the vibrations, at 0 K", "program": "dft", "known_error": "In our tests against measurements, in r²SCAN, electronic permittivities were typically 5% off (81 crystals)."}, "notes": ["HSE06, or a U, can also open a gap in a crystal that is really a metal, and an insulator's response then doesn't apply to it.", "The remaining notes are on the crystal's structure and ground state.", "The ground state's two gaps alone don't show whether spin–orbit coupling has inverted the bands.", "r²SCAN+rVV10 puts Cu's and Ag's filled d levels too high, so such a compound's gap is typically 0.6 to 1.1 eV too narrow, and can close."], "values": {"static_permittivity": null, "electronic_permittivity": null, "ionic_permittivity": null, "refractive_index": null, "principal_refractive_indices": null, "birefringence": null, "reflectance_below_the_gap": null, "electronic_polarisability_Å3_per_formula_unit": null, "static_permittivity_tensor": null, "electronic_permittivity_tensor": null, "born_charges_e": null, "infrared_active_frequencies_cm-1": null, "permittivity_that_each_adds": null, "other_optical_frequencies_cm-1": null, "highest_polar_longitudinal_frequency_cm-1": null}, "structure": {"cell": {"a": 6.051, "c": 13.025}, "sites": [["Ag", "4d", 0, 0.5, 0.25], ["Be", "2a", 0, 0, 0], ["Sn", "2b", 0, 0, 0.5], ["Te", "8i", 0.226, 0.226, 0.1182]], "relaxed_in": "r²SCAN+rVV10", "starting_structure": "a calculated one, made by putting other elements into a structure from the Materials Project or the Crystallography Open Database and relaxing it with the learned potential PET-OMat"}, "ground_state": {"method": "r²SCAN+rVV10", "program": "dft", "energy_above_hull_meV_per_atom": 59, "magnetic_order": "none"}, "notes_on_the_results": {"notes": ["No permittivity is given. In r²SCAN+rVV10 the crystal has no gap, so it screens a steady field completely.", "The crystal has no gap in r²SCAN+rVV10, and a separate run found one of 0.28 eV in HSE06. Band gap in HSE06, with spin–orbit coupling: 0.06 eV, against 0.28 eV without it."]}}